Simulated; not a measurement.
{"formula": "SrLaMnRuO6", "space_group": "Pc", "property": "Mössbauer parameters", "of": {"nucleus": "99Ru"}, "method": {"name": "r²SCAN", "program": "dft", "known_error": "In our tests its isomer shifts missed 11 measured ones by 0.06 mm/s on average, of a range of 1.9."}, "notes": ["The parameters are for atoms at rest. Velocities are for the γ ray of 89.4 keV. They are calculated without the U, on the structure and in the magnetic order that r²SCAN+U gave. The coupling is eQVzz, for the excited level's tabulated quadrupole moment Q of +231 mb (Stone, IAEA, INDC(NDS)-0833, 2021).", "The hyperfine field rests on the calculated magnetic order, leaves out its orbital and dipolar parts, which can be as large, and isn't given as a value. In our tests on two oxides, with parallel spins, it was 0.9 and 2.9 times the measured one.", "The isomer shift is against Ru metal, from the density at the nucleus by a straight line that is fitted to the measured shifts of 11 sites. Four of those are complex ions, which we calculated in salts of our own choice. We haven't compared this nucleus's calculated couplings with measured ones.", "The gradients are those of the magnetic state, whose order, uneven filling of the orbitals or slight distortion can give a site a gradient or an asymmetry that the structure's symmetry forbids.", "The gradient at Ru depends on how its open d shell is filled, which spin–orbit coupling, left out here, can change. In our tests on four salts of Fe with nearly degenerate d orbitals, the splittings were mostly 1.6 to 3 times too large.", "The remaining notes are on the crystal's structure and ground state.", "r²SCAN+U can choose the wrong magnetic order, or give one to a crystal that really has none."], "caution": "The crystal's structure or ground state is in some doubt; see the notes after the results.", "values": {"sites": {"Ru": {"isomer_shift_mm_per_s": -0.06, "quadrupole_coupling_mm_per_s": 0.14, "Vzz_1e21_V_per_m2": 1.78, "asymmetry": 0.58, "Vzz_axis": "at 57° to its shortest bond (to O)", "contact_hyperfine_field_T": null}}}, "structure": {"cell": {"a": 5.606, "b": 5.678, "c": 9.703, "beta": 125.18}, "sites": [["Sr", "2a", 0, 0.2169, 0], ["La", "2a", 0.4856, 0.2944, 0.5011], ["Mn", "2a", 0.7441, 0.2431, 0.2506], ["Ru", "2a", 0.2433, 0.2474, 0.7494], ["O", "2a", 0.0055, 0.4575, 0.7849], ["O", "2a", 0.0916, 0.0359, 0.2912], ["O", "2a", 0.4114, 0.479, 0.2087], ["O", "2a", 0.4838, 0.0504, 0.7069], ["O", "2a", 0.5508, 0.2733, 0.99], ["O", "2a", 0.9175, 0.2344, 0.5079]], "relaxed_in": "r²SCAN+U (U = 1.7 eV on Mn)", "starting_structure": "a calculated one from the Materials Project"}, "ground_state": {"method": "r²SCAN+U", "program": "dft", "energy_above_hull_meV_per_atom": 0, "magnetic_order": "ferrimagnetic"}, "notes_on_the_results": {"notes": ["At Ru the calculation gives a contact hyperfine field of +48.8 T, counted as positive along the crystal's net spin moment.", "By Löwdin's projections, Ru's d orbitals hold 6.06 electrons, and dxy + dx²−y² − (dxz + dyz)/2 − dz² is +0.05, with z along the axis of Vzz. These counts move charge from anions to cations, so they compare only between sites with like neighbours, and to about 0.03 electron. A positive imbalance makes Vzz more positive, but uneven p orbitals, which aren't counted, often outweigh it.", "The remaining notes are on the crystal's structure and ground state.", "The electrons with a U may settle in several states, and this is the lowest that a search found in this cell.", "The crystal has moments on Ru, which has no U, and in our tests on such compounds the gap in r²SCAN+U was typically a third of HSE06's.", "The ground state leaves out spin–orbit coupling, which is strong on Ru, and can change or remove the moments, and with them the order and any gap."]}, "run_times": {"this_property": ["r²SCAN single point (20 atoms, 36 k-points, spin-polarised): 71 s on 4 vCPUs (AMD EPYC).", "r²SCAN single point, 2 runs (20 atoms, 150 k-points, spin-polarised): 74 to 78 s each on 16 vCPUs (AMD EPYC).", "r²SCAN single point with electric field gradients (20 atoms, 150 k-points, spin-polarised): 73 s on 16 vCPUs (AMD EPYC).", "Together these used 65 vCPU-minutes."]}}